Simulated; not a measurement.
{"formula": "ZrCoZn2", "space_group": "Cmcm", "property": "magnetic ordering temperature, exchange couplings and magnons", "method": {"name": "r²SCAN linear response, with a classical Monte Carlo", "program": "The DFT code and UppASD 6.0.2"}, "notes": ["The spins are turned slightly, with all the electrons free to relax, and the energy is mapped on E = −Σ J e·e over pairs of unit vectors, so a positive J favours parallel spins.", "The Curie–Weiss temperature is much rougher than an ordering temperature, and can have the wrong sign where couplings compete.", "A coupling's neighbours are the number of such pairs that an atom of its first site has, on average.", "The remaining notes are on the crystal's structure and ground state.", "r²SCAN puts the magnetic metals Cr, Fe and Co too low in energy beside many of their compounds, so one that has been made can seem unstable, most of all where that element is among its competing phases.", "r²SCAN can give a metal moments that are too large, or that the real one lacks, and can choose the wrong order."], "caution": "Some of these results are doubtful; see the notes after them.", "values": {"neel_temperature_K": null, "mean_field_temperature_K": 255, "curie_weiss_temperature_K": 186, "model_keeps_the_order": true, "magnon_bandwidth_meV": 220, "fastest_magnon_speed_km_per_s": 41, "mean_spins_by_hirshfeld_partitioning_μB": {"Co": 0.99}, "chief_couplings": [{"pair": "Co–Co", "distance_Å": 3.99, "neighbours": 2, "spins": "parallel", "J_meV": -5.9}, {"pair": "Co–Co", "distance_Å": 3.99, "neighbours": 4, "spins": "opposed", "J_meV": -3.9}, {"pair": "Co–Co", "distance_Å": 4.85, "neighbours": 4, "spins": "opposed", "J_meV": -2.1}, {"pair": "Co–Co", "distance_Å": 5.23, "neighbours": 2, "spins": "parallel", "J_meV": 3.8}, {"pair": "Co–Co", "distance_Å": 5.98, "neighbours": 2, "spins": "parallel", "J_meV": 8.2}, {"pair": "Co–Co", "distance_Å": 6.57, "neighbours": 4, "spins": "parallel", "J_meV": 2.0}, {"pair": "Co–Co", "distance_Å": 6.87, "neighbours": 2, "spins": "parallel", "J_meV": 3.7}, {"pair": "Co–Co", "distance_Å": 7.18, "neighbours": 4, "spins": "parallel", "J_meV": 3.5}]}, "structure": {"cell": {"a": 3.985, "b": 8.839, "c": 6.865}, "sites": [["Zr", "4c", 0, 0.0713, 0.25], ["Co", "4c", 0, 0.7769, 0.25], ["Zn", "8f", 0, 0.3616, 0.057]], "relaxed_in": "r²SCAN", "starting_structure": "a calculated one from the Alexandria database"}, "ground_state": {"method": "r²SCAN", "program": "dft", "energy_above_hull_meV_per_atom": 107, "magnetic_order": "antiferromagnetic"}, "notes_on_the_results": {"notes": ["In this calculation it is a metal. The spins of Co are given the atoms' own moments, by Hirshfeld's partitioning, since the DFT code's figure for the moment that turns with each is much smaller, or of the other sign. The magnons depend on that choice, and are rough.", "All of one atom's couplings add up to: Co +66.0 meV. In such a sum each counts as positive where it favours this order. The model fades them out between 12 and 24 Å, and each sum is of the faded ones, though the chief couplings are given whole. In the model, parallel spins lie 9.0 meV per spin above this order, with the structure held.", "In the model this order is stable against every small turn, so no spiral, canting or other order lies lower.", "In a classical Monte Carlo (UppASD) it orders at 202 K, against 255 K in mean field. In one direction the order has next to no stiffness, so the Monte Carlo's figure depends much on the shape of the sample that was simulated, and isn't given as a value.", "The magnons are from linear spin-wave theory without anisotropy. The long waves' speed in the slowest direction couldn't be settled. The higher magnons would be broadened by the electrons' spin flips. The model holds these small moments at a fixed size, so its magnons may be far off.", "The response is on a k-mesh of 468 points, with a smearing of 0.1 eV.", "A metal's distant couplings converge slowly. In our test on 142 metals of up to 16 atoms, by the force theorem, a k-mesh 1.5 times as fine, with the couplings faded out by 36 Å, changed the mean-field temperature by a median 1%. It changed those stiffnesses and magnon speeds that we would give as values by a median 3%, and one in ten by over 14%, and it reversed the order's stability against small turns in 9 of the metals."]}, "run_times": {"this_property": ["r²SCAN single point (16 atoms, 60 k-points, spin-polarised, light settings): 18 s on 4 vCPUs (Intel Xeon).", "r²SCAN single point with exchange couplings (16 atoms, 468 k-points, spin-polarised): 21 min on 16 vCPUs (Intel Xeon).", "UppASD, classical Heisenberg Monte Carlo temperature scan with the model's ground state and spin waves (4 spins and 1,952 couplings per cell, supercells of some thousands of spins): 11 min on 2 vCPUs (AMD EPYC).", "Together these used 5.9 vCPU-hours."]}}